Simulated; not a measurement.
{"formula": "Ba2TiSnO6", "space_group": "Fm-3m", "property": "point defect", "of": {"defect": "K on Ba's site"}, "method": {"name": "DD-RSH-CAM supercell at one k-point, with the atoms held where r²SCAN left them after a search in PBEsol (or, for a state with two separate holes, where PBEsol+U then moved them), and corrected for its size", "program": "VASP 6.6.1, with our DFT code for the band gap and the permittivities, and pydefect 0.10.1 for the correction", "known_error": "Four deep acceptors' levels were 0.4 to 1.2 eV deeper than measured. No level for a second hole on a separate O was checked against measurement."}, "notes": ["Charges from +1 to −1 were calculated, in a supercell of 60 atoms whose images lie 9.9 Å apart. There, at one mean-value k-point, away from Γ, VASP relaxed nine defect structures with PBEsol, and then, with r²SCAN, the best at each charge that the defect held. A relaxation stops, often at its first step in the second functional, once it is predicted to gain under 4 meV more in the first or 8 meV in the second, and that gain is counted. One that runs out of steps may have up to 50 meV left. The size correction (after Kumagai and Oba) uses a static permittivity of 30.", "VASP then ran DD-RSH-CAM on three of the defect's structures and on the perfect cell, with the atoms held. Those are the states that were stable in r²SCAN or might become so, and the hybrid hasn't tested any other charge. The valence-band top is the perfect cell's highest level, moved by r²SCAN's step from its k-point to the true top, and the gap of 5.6 eV is DD-RSH-CAM's by our DFT code. These values leave out spin–orbit coupling, which hardly changes the ground state's gap. DD-RSH-CAM's share of exact exchange falls from 100% at short range to 20% at long range, which is the inverse of the crystal's electronic permittivity, and is half way between at 0.3 Å. Where a band edge is made of d levels whose shell isn't full, DD-RSH-CAM's gap can be far too wide: by 1 to 3 eV in the monoxides from MnO to NiO (Liu et al., 2020, J. Phys.: Condens. Matter 32, 015502). In our tests it is 0.7 eV too wide in TiO₂, whose shell is empty, and in LiCoO₂, whose cobalt has no moment, it is 6.5 eV where HSE06 gives 4.2.", "The remaining notes are on the crystal's structure and ground state.", "In a wide-gap oxide of Ti, V, Nb, Ta, Mo or W, the gap in r²SCAN is typically 0 to 15% below the measured edge of absorption, by our tests."], "caution": "Some of these results are doubtful; see the notes after them.", "values": {"host_band_gap_eV": 5.58, "stable_charges": [1, 0, -1], "further_charges_may_be_stable": true, "transition_levels": [{"charges": "+1/0", "above_valence_band_eV": 1.13, "below_conduction_band_eV": 4.45}, {"charges": "0/-1", "above_valence_band_eV": 1.15, "below_conduction_band_eV": 4.43}]}, "structure": {"cell": {"a": 8.124}, "sites": [["Ba", "8c", 0.25, 0.25, 0.25], ["Ti", "4a", 0, 0, 0], ["Sn", "4b", 0.5, 0.5, 0.5], ["O", "24e", 0.2441, 0, 0]], "relaxed_in": "r²SCAN", "starting_structure": "a calculated one from the Alexandria database"}, "ground_state": {"method": "r²SCAN", "program": "our DFT code", "energy_above_hull_meV_per_atom": 0, "magnetic_order": "none"}, "notes_on_the_results": {"notes": ["At a charge of +1, DD-RSH-CAM was also run on a state with two holes on separate O atoms and parallel spins, which PBEsol and r²SCAN seldom keep. For its structure, VASP relaxed the state at a charge of 0 in PBEsol with a Hubbard U of 7 eV on O's 2p shell. It then started a second hole on each of two likely O atoms nearby, in turn, and kept the lowest result. The atoms' moves as that hole settled were added to the structure that the hybrid has at 0, and the atoms were held there. No energy here includes the U. With its holes 4.9 Å apart, and 2.8 and 2.9 Å from the defect, it lies 0.17 eV below the search's own state at a charge of +1, and so is the one that counts. The search's state has no spin, and holds both holes in an O–O bond of 1.54 Å, a peroxide. The search may have missed a peroxide on another pair of O atoms that is lower than either state. That would put the second hole's level further above the valence-band top, and could leave the charge between the two levels unstable. Relaxing in the hybrid could reverse the two states' order. The separate holes were calculated on no other pair of O atoms, nor with opposed spins, so a state with two holes may lie lower than any here. Nor was a third hole started on a further O, which might add a level.", "As the Fermi level rises through the gap, the defect's charge goes from +1 to 0, then −1. (+1/0) lies 1.13 eV above the valence-band top and 4.45 eV below the conduction-band bottom. (0/−1) lies 1.15 eV above the valence-band top and 4.43 eV below the conduction-band bottom.", "Counting from the valence-band top, the study from r²SCAN's energies, in HSE06's gap of 4.5 eV, has (0/−1) at 0.46 eV. That puts (0/−1) 4.02 eV below HSE06's conduction-band bottom. That study's energy at a charge of 0 isn't plain r²SCAN's, whose self-interaction tends to spread a carrier. The trapped hole's energy is taken from its orbital, as calculated in the same structure without that carrier.", "At a charge of −1, it has 12 O at 2.91 Å, 4 Ti at 3.49 Å and 4 Sn at 3.49 Å, where Ba had 12 O at 2.87 Å, 4 Ti at 3.52 Å and 4 Sn at 3.52 Å. At a charge of 0, with one unpaired electron and 72% of the atoms' spin on one O, it has 12 O at 2.87 to 2.91 Å, 3 Ti at 3.45 to 3.48 Å and 3 Sn at 3.47 to 3.50 Å, where Ba had 12 O at 2.87 Å, 3 Ti at 3.52 Å and 3 Sn at 3.52 Å. At a charge of +1, with two unpaired electrons and 76% of the atoms' spin on two O, it has 12 O at 2.84 to 2.94 Å, 1 Ti at 3.44 Å and 1 Sn at 3.44 Å, where Ba had 12 O at 2.87 Å, 1 Ti at 3.52 Å and 1 Sn at 3.52 Å.", "At a charge of 0, DD-RSH-CAM leaves a force of 1.4 eV/Å, net of any in the perfect cell, on an atom, so that state might gain up to some tenths of an eV by relaxing. With self-interaction taken out, the study in r²SCAN traps a hole 0.46 eV from the valence-band top, at a charge of 0. Methods can differ by half an eV or more on such a carrier, even on one structure.", "Except in the state with two separate holes, each charge's spin was chosen at a k-point that splits degenerate levels, and in PBEsol unless another came close there, so a higher one may be the true one. Only the nearest neighbours are listed, so longer bonds may be left out.", "The charge 0 is stable by only 0.01 eV, which is within this method's error, so it may not be stable at all. In the study in r²SCAN, the defect traps its first hole 0.22 eV more deeply than the perfect crystal does, and in the hybrid it binds its second 0.02 eV less deeply than its first. So the last hole at a charge of +1 may be bound hardly more deeply, if at all, than one that traps itself in the perfect crystal: it may belong or pass to the host, and that charge may not be stable."]}, "run_times": {"this_property": ["Our DFT code, r²SCAN DFPT permittivity and Born charges with their ground state (10 atoms, 4×4×4 k-mesh, further k-points of its own for the field's response): 16 s on 4 vCPUs (AMD EPYC).", "Our DFT code, RPA@r²SCAN dielectric matrix at one q-point with its ground state (10 atoms, 4 k-points, 1,203 empty bands, 150 eV screening cutoff): 14 s on 16 vCPUs (Intel Xeon).", "Our DFT code, DD-RSH-CAM single point (10 atoms, 4×4×4 k-mesh): 22 s on 16 vCPUs (Intel Xeon).", "Our DFT code, HSE06 single point (10 atoms, 4×4×4 k-mesh): 8 s on 16 vCPUs (AMD EPYC).", "Our DFT code, r²SCAN single point with band energies (10 atoms, 5×5×5 k-mesh, bands at 4 k-points): 8 s on 4 vCPUs (Intel Xeon).", "Our DFT code, r²SCAN DFPT Γ-point phonons, permittivity and Born charges with their ground state (10 atoms, 4×4×4 k-mesh, further k-points of its own for the field's response): 24 s on 4 vCPUs (AMD EPYC).", "pydefect, finite-size charge corrections, 17 runs: 1 to 3 s each on 4 vCPUs (AMD EPYC), summing to 30 s.", "Its runs, timed or not, include those on the perfect crystal, and the semilocal search for the defect's structures."]}}